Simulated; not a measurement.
{"formula": "V5Ru6Pt", "space_group": "Immm", "property": "electric field gradients and quadrupole couplings", "method": {"name": "r²SCAN", "program": "dft", "known_error": "These runs use's own PAW data, which differ from the ground state's."}, "notes": ["The gradients are for atoms at rest. Vzz is the tensor's principal value of largest size. A coupling is the size of eQVzz/h, for the isotope's tabulated quadrupole moment Q (Stone, IAEA, INDC(NDS)-0833, 2021). A site's number counts its element's sites in the structure's order.", "Spin–orbit coupling is left out, which can move the gradients at and beside Pt. In our tests it moved some heavy elements' by next to nothing, and Bi's in Bi₂Se₃ by over half.", "We haven't compared a gradient at Pt with measurement, so the known error doesn't cover it."], "values": {"sites": {"V1": {"Vzz_1e21_V_per_m2": -3.42, "asymmetry": 0.58, "isotope": "51V", "quadrupole_coupling_size_MHz": 4.3, "highest_NQR_line_MHz": 0.888}, "V2": {"Vzz_1e21_V_per_m2": -1.89, "asymmetry": 0.48, "isotope": "51V", "quadrupole_coupling_size_MHz": 2.37, "highest_NQR_line_MHz": 0.496}, "V3": {"Vzz_1e21_V_per_m2": 0.49, "asymmetry": 0.49, "isotope": "51V", "quadrupole_coupling_size_MHz": 0.613, "highest_NQR_line_MHz": 0.128}, "Ru1": {"Vzz_1e21_V_per_m2": 3.79, "asymmetry": 0.36, "isotope": "101Ru", "quadrupole_coupling_size_MHz": 42.2, "highest_NQR_line_MHz": 12.4}, "Ru2": {"Vzz_1e21_V_per_m2": -1.81, "asymmetry": 0.75, "isotope": "101Ru", "quadrupole_coupling_size_MHz": 20.1, "highest_NQR_line_MHz": 5.54}, "Pt": {"Vzz_1e21_V_per_m2": 8.09, "asymmetry": 0.33, "Vzz_axis": "along b"}}}, "structure": {"cell": {"a": 4.087, "b": 6.54, "c": 12.195}, "sites": [["V", "2a", 0, 0, 0], ["V", "4i", 0, 0, 0.3552], ["V", "4j", 0.5, 0, 0.1828], ["Ru", "4h", 0, 0.2833, 0.5], ["Ru", "8l", 0, 0.227, 0.1703], ["Pt", "2d", 0.5, 0, 0.5]], "relaxed_in": "r²SCAN", "starting_structure": "a calculated one from the Alexandria database"}, "ground_state": {"method": "r²SCAN", "program": "dft", "energy_above_hull_meV_per_atom": 71, "magnetic_order": "none"}, "notes_on_the_results": {"notes": ["By Löwdin's projections in the DFT code, Pt's d orbitals hold 8.85 electrons, and dxy + dx²−y² − (dxz + dyz)/2 − dz² is +0.02, with z along the axis of Vzz. These counts move charge from anions to cations, so they compare only between sites with like neighbours, and to about 0.03 electron. A positive imbalance makes Vzz more positive, but uneven p orbitals, which aren't counted, often outweigh it.", "The gradient at Pt is what is left of large parts that cancel.", "At V1, V2, V3, Ru1 and Ru2, a coarser mesh of k-points may change the gradient by up to a quarter, or by 0.04 × 10²¹ V/m² where it is small."]}, "run_times": {"this_property": ["r²SCAN single point with electric field gradients (12 atoms, 1,152 k-points): 2.3 min on 4 vCPUs (Intel Xeon).", "r²SCAN single point with electric field gradients on a coarser k-mesh as a check (12 atoms, 540 k-points): 61 s on 4 vCPUs (Intel Xeon).", "r²SCAN single point (12 atoms, 540 k-points): 55 s on 4 vCPUs (Intel Xeon).", "Together these used 17 vCPU-minutes."]}}